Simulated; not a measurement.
{"formula": "C16H14N4OS", "space_group": "P-1", "property": "orbital make-up of the electronic states", "method": {"name": "r²SCAN+rVV10, with Löwdin's projections of the states", "program": "our DFT code", "known_error": "In our tests on 61 crystals, our DFT code and VASP agreed within 0.05 eV on a centre and 1 point on a share nine times in ten, but another choice of orbitals often changes a share by 10 to 60% of itself, and typically moves a centre by 0.1 eV, or by 0.3 for an early metal's d and 0.7 for a metal's p."}, "notes": ["Our DFT code projects the states on free atoms' orbitals, made orthogonal by Löwdin's method, and our own script averages over energy, so counts and shares are approximate.", "A shell's centre is the mean energy of the middle 80% of its filled states, over all its element's atoms, and its marks are the means around their 10% and 90% points. Its count includes its share of the bonds, so a formally empty shell has one too.", "Energies are from the valence-band top, and states are counted down to −12 eV. A shell may have gaps between its marks, so its centre is a mean and needn't be a level. Weight in a distant band can pull a mark far out, and the centre too.", "The shares of the highest filled and the lowest empty state are means over any states that are degenerate with them. Those within 0.3 eV can differ, since a flatter band nearby can outweigh that state.", "The rest of the states lies in shells that aren't named, such as most elements' outer s, or in no orbital, as between the atoms.", "The remaining notes are on the crystal's structure and ground state.", "In a crystal of molecules, the gap in r²SCAN+rVV10 was typically 35 to 45% narrower than by G₀W₀ in our tests."], "caution": "Some of these results are doubtful; see the notes after them.", "values": {"filled_shells": {"C 2p": {"electrons_per_atom": 2.8, "centre_eV": -4.42, "lower_mark_eV": -9.3, "upper_mark_eV": -0.7}, "H 1s": {"electrons_per_atom": 0.7, "centre_eV": -5.05, "lower_mark_eV": -9.9, "upper_mark_eV": -2.6}, "O 2p": {"electrons_per_atom": 4.5, "centre_eV": -3.71, "lower_mark_eV": -6.8, "upper_mark_eV": -0.8}, "N 2p": {"electrons_per_atom": 3.1, "centre_eV": -4.47, "lower_mark_eV": -10.6, "upper_mark_eV": -1.3}, "S 3p": {"electrons_per_atom": 4.0, "centre_eV": -2.86, "lower_mark_eV": -7.4, "upper_mark_eV": -0.6}}, "shares_within_0.3_eV_of_the_valence_band_top_percent": {"C 2p": 88, "H 1s": 6, "N 2p": 3, "S 3p": 1, "O 2p": 1, "the rest": 1}, "shares_within_0.3_eV_of_the_conduction_band_bottom_percent": {"C 2p": 72, "O 2p": 17, "S 3p": 5, "N 2p": 2, "the rest": 4}, "shares_of_the_highest_filled_state_percent": {"C 2p": 90, "H 1s": 7, "N 2p": 1, "the rest": 1}, "shares_of_the_lowest_empty_state_percent": {"C 2p": 73, "O 2p": 17, "S 3p": 4, "N 2p": 1, "the rest": 4}}, "structure": {"cell": {"a": 7.691, "b": 10.31, "c": 9.912, "alpha": 90.1, "beta": 102.1, "gamma": 112.38}, "sites": [["C", "2i", 0.0074, 0.3181, 0.0278], ["C", "2i", 0.1064, 0.3782, 0.413], ["C", "2i", 0.1267, 0.2687, 0.4861], ["C", "2i", 0.1886, 0.628, 0.3818], ["C", "2i", 0.2071, 0.7233, 0.0074], ["C", "2i", 0.2213, 0.5181, 0.4653], ["C", "2i", 0.2538, 0.897, 0.3282], ["C", "2i", 0.2607, 0.2983, 0.6122], ["C", "2i", 0.2942, 0.6576, 0.9361], ["C", "2i", 0.3428, 0.9868, 0.769], ["C", "2i", 0.3298, 0.8327, 0.1085], ["C", "2i", 0.3568, 0.5473, 0.5914], ["C", "2i", 0.3884, 0.1831, 0.9413], ["C", "2i", 0.3758, 0.4369, 0.6645], ["C", "2i", 0.4686, 0.1145, 0.8671], ["C", "2i", 0.494, 0.7027, 0.9632], ["H", "2i", 0.0013, 0.3576, 0.3156], ["H", "2i", 0.0447, 0.2419, 0.092], ["H", "2i", 0.0638, 0.3211, 0.9352], ["H", "2i", 0.0792, 0.4217, 0.0856], ["H", "2i", 0.0387, 0.1605, 0.4465], ["H", "2i", 0.2035, 0.5707, 0.8587], ["H", "2i", 0.3269, 1.011, 0.6607], ["H", "2i", 0.1987, 0.9436, 0.7895], ["H", "2i", 0.2329, 0.1436, 0.9261], ["H", "2i", 0.2747, 0.2127, 0.6701], ["H", "2i", 0.4022, 0.9055, 0.7796], ["H", "2i", 0.4402, 0.3495, 0.0927], ["H", "2i", 0.4469, 0.6551, 0.633], ["H", "2i", 0.5198, 0.5423, 0.2374], ["O", "2i", 0.063, 0.6062, 0.2785], ["N", "2i", 0.1169, 0.0324, 0.2417], ["N", "2i", 0.1723, 0.9812, 0.3608], ["N", "2i", 0.1597, -0.0172, 0.1388], ["N", "2i", 0.2481, 0.8978, 0.1907], ["S", "2i", 0.3585, 0.8078, 0.4451]], "relaxed_in": "r²SCAN+rVV10", "starting_structure": "a measured one from the Crystallography Open Database"}, "ground_state": {"method": "r²SCAN+rVV10", "program": "our DFT code", "energy_above_hull_meV_per_atom": 264, "magnetic_order": "none"}, "notes_on_the_results": {"notes": ["What a shell has below the lowest energy that is counted, as in the 2s bands of N, O and F, is left out, so its count can be short. That limit may run through a band here, so the marks and centres of N 2p may depend on it.", "The remaining notes are on the crystal's structure and ground state.", "The crystal's relaxation moved far from the starting structure.", "Its volume ends 9% smaller and its cell's c ends 11% shorter than in the measured structure from which it began. The calculation leaves out thermal and zero-point expansion."]}, "run_times": {"this_property": ["Our DFT code, r²SCAN+rVV10 single point with density of states (72 atoms, 36 k-points, 288-point k-mesh for the density of states): 8.0 min on 16 vCPUs (Intel Xeon)."]}}